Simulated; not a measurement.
{"formula": "Zr6RhZn5", "space_group": "Immm", "property": "orbital make-up of the electronic states", "method": {"name": "r²SCAN, with Löwdin's projections of the states", "program": "our DFT code", "known_error": "In our tests on 61 crystals, our DFT code and VASP agreed within 0.05 eV on a centre and 1 point on a share nine times in ten, but another choice of orbitals often changes a share by 10 to 60% of itself, and typically moves a centre by 0.1 eV, or by 0.3 for an early metal's d and 0.7 for a metal's p."}, "notes": ["Our DFT code projects the states on free atoms' orbitals, made orthogonal by Löwdin's method, and our own script averages over energy, so counts and shares are approximate.", "A shell's centre is the mean energy of the middle 80% of its filled states, over all its element's atoms, and its marks are the means around their 10% and 90% points. Its count includes its share of the bonds, so a formally empty shell has one too.", "In our tests against measurement (in arXiv:1505.05245 and arXiv:2007.11150), r²SCAN put the d states of Zn and Cd 1.6 to 3.2 eV too high.", "Energies are from the Fermi level, and states are counted down to −12 eV, or −17 for Zr 4d and Zn 3d. A shell may have gaps between its marks, so its centre is a mean and needn't be a level. Weight in a distant band can pull a mark far out, and the centre too.", "Densities of states are of both spins, and are converged to about 5%, except beside narrow peaks and in dips. Those at the Fermi level are averaged over about 0.1 eV, so beside a steep edge they take in its tail.", "The rest of the states lies in shells that aren't named, such as most elements' outer s, or in no orbital, as between the atoms. Most metals' empty p shells aren't projected on, so their neighbours' counts and shares take in part of that weight."], "structure": {"cell": {"a": 4.686, "b": 6.609, "c": 14.143}, "sites": [["Zr", "4g", 0, 0.2474, 0], ["Zr", "8l", 0, 0.2512, 0.3344], ["Rh", "2b", 0, 0.5, 0.5], ["Zn", "2c", 0.5, 0.5, 0], ["Zn", "4i", 0, 0, 0.1697], ["Zn", "4j", 0.5, 0, 0.3328]], "relaxed_in": "r²SCAN", "starting_structure": "a calculated one from the Alexandria database"}, "values": {"filled_shells": {"Zr 4d": {"electrons_per_atom": 3.4, "centre_eV": -2.05, "lower_mark_eV": -5.1, "upper_mark_eV": -0.5}, "Rh 4d": {"electrons_per_atom": 8.3, "centre_eV": -3.24, "lower_mark_eV": -4.0, "upper_mark_eV": -2.0}, "Zn 3d": {"electrons_per_atom": 9.9, "centre_eV": -7.52, "lower_mark_eV": -7.7, "upper_mark_eV": -7.3}}, "states_at_the_fermi_level_per_eV_per_atom": 0.6, "mean_states_per_eV_per_atom_in_ranges_from_the_fermi_level": {"−1.5 to 0 eV": 0.66, "−0.3 to 0 eV": 0.4, "0 to 0.3 eV": 0.8, "0 to 1.5 eV": 0.87}, "shares_at_the_fermi_level_percent": {"Zr 4d": 68, "Rh 4d": 17, "Zn 3d": 1, "the rest": 14}, "states_at_the_fermi_level_per_eV_per_atom_of_its_element": {"Zr 4d": 0.82, "Rh 4d": 1.23, "Zn 3d": 0.01}}, "ground_state": {"method": "r²SCAN", "program": "our DFT code", "energy_above_hull_meV_per_atom": 44, "magnetic_order": "none"}, "notes_on_the_results": {"notes": ["Within 1.5 eV of the Fermi level the density of states, per eV and atom and averaged over about 0.1 eV, is highest (1.13) at +0.55 eV. Within 1.5 eV of the Fermi level it is lowest (0.35) at −0.25 eV."]}, "run_times": {"this_property": ["Our DFT code, r²SCAN single point with density of states (12 atoms, 8×8×8 k-mesh, 15×15×15 k-mesh for the density of states): 37 s on 16 vCPUs (AMD EPYC)."]}}